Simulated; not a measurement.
{"formula": "Au3Sn2Sb2", "space_group": "C2/m", "property": "Mössbauer parameters", "of": {"nucleus": "197Au"}, "method": {"name": "r²SCAN+rVV10", "program": "dft", "known_error": "Those of linear gold(I) were 11 to 38% too small, and those of square-planar gold(III) up to 1.9 mm/s off, most of all where the measured one is near zero."}, "notes": ["Spin–orbit coupling is left out, which can move the gradients at and beside Au, Sn and Sb. In our tests it moved some heavy elements' by next to nothing, and Bi's in Bi₂Se₃ by over half.", "Where the asymmetry is near 1, the signs and Vzz's axis say little.", "The line was fitted to shifts from −1.47 to +2.45 mm/s, so one outside that range may be further off."], "caution": "Some of these results are doubtful; see the notes after them.", "structure": {"cell": {"a": 12.797, "b": 4.379, "c": 7.172, "beta": 123.38}, "sites": [["Au", "2a", 0, 0, 0], ["Au", "4i", 0.2738, 0, 0.2872], ["Sn", "4i", 0.3613, 0, 0.0102], ["Sb", "4i", 0.1051, 0, 0.4646]], "relaxed_in": "r²SCAN+rVV10", "starting_structure": "a calculated one from the Alexandria database"}, "values": {"sites": {"Au1": {"isomer_shift_mm_per_s": null, "quadrupole_splitting_mm_per_s": -0.42, "Vzz_1e21_V_per_m2": -3.75, "asymmetry": 0.57, "Vzz_axis": "towards a neighbouring Au"}, "Au2": {"isomer_shift_mm_per_s": null, "quadrupole_splitting_mm_per_s": -1.24, "Vzz_1e21_V_per_m2": -10.6, "asymmetry": 0.82, "Vzz_axis": "along b"}}}, "ground_state": {"method": "r²SCAN+rVV10", "program": "dft", "energy_above_hull_meV_per_atom": 29, "magnetic_order": "none"}, "notes_on_the_results": {"notes": ["The parameters are for atoms at rest. Velocities are for the γ ray of 77.3 keV. The splitting has the sign of eQVzz, for the ground level's tabulated quadrupole moment Q of +547 mb (Stone, IAEA, INDC(NDS)-0833, 2021). A site's number counts its element's sites in the structure's order.", "At Au1 the isomer shift comes out as +2.30 mm/s.", "At Au1, a coarser mesh of k-points changes the quadrupole splitting by 0.02 mm/s.", "At Au2 the isomer shift comes out as +2.89 mm/s.", "By Löwdin's projections in the DFT code, Au1's d orbitals hold 9.61 electrons, and dxy + dx²−y² − (dxz + dyz)/2 − dz² is −0.02, with z along the axis of Vzz; Au2's d orbitals hold 9.60 electrons, and dxy + dx²−y² − (dxz + dyz)/2 − dz² is +0.05, with z along the axis of Vzz. These counts move charge from anions to cations, so they compare only between sites with like neighbours, and to about 0.03 electron. A positive imbalance makes Vzz more positive, but uneven p orbitals, which aren't counted, often outweigh it.", "The isomer shift is against a source in Pt, from the density at the nucleus by a straight line that is fitted to the measured shifts of 12 sites. It misses those by nearly a fifth of their range, so the shift isn't given as a value."]}, "run_times": {"this_property": ["r²SCAN+rVV10 single point with electric field gradients (7 atoms, 2,400 k-points): 38 s on 16 vCPUs (Intel Xeon).", "r²SCAN+rVV10 single point with electric field gradients on a coarser k-mesh as a check (7 atoms, 1,215 k-points): 3.7 min on 4 vCPUs (Intel Xeon).", "r²SCAN+rVV10 single point (7 atoms, 576 k-points): 19 s on 16 vCPUs (AMD EPYC).", "Together these used 30 vCPU-minutes."]}}